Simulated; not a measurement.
{"material": "CuAu(101) on MoSi-ended Mo₃Si(001) (A15 structure)", "family": "metal films on silicides and a germanide", "design": {"metal": "CuAu(101)", "substrate": "Mo3Si(001):MoSi"}, "interface": "CuAu(101) on MoSi-ended Mo₃Si(001) (A15 structure)", "metal_structure": "L1₀", "model": "A clean film on a clean face, at 0 K. It is strained to a common cell with at least six of its atoms to a layer, and never to a smaller one or a multiple of that, even where the two lattices match, so it usually meets the face at many different sites. The work of adhesion is the work to part them, or twice the metal's surface energy if that is less. The contact angle follows from it by the Young–Dupré equation.", "method": "r²SCAN+rVV10 with PAW at 450 eV, in the DFT code. The learned potential PET-MAD searched for the face's reconstruction and the film's placing, and DFT relaxed the lowest that it found, with the ceramic's lower half held and the film's outer layers rigid. There is no dipole correction. Each material's crystal and surface energy, and an insulator's band edges, were calculated once beforehand, and aren't among this design's timed runs.", "check_against_measurements": {"summary": "No measurement of wetting was found for these crystals, so the values are unchecked. On insulating oxides and halides, the same method's changes were 0.73 J/m² off, against 0.84 for predicting none.", "properties": {}}, "warnings": ["This face's ending names its highest atoms, or an ionic crystal's highest cation, which needn't make up its whole outer plane.", "The film is perfectly ordered, and none of its elements is let gather at a face. Its contact angle is only formal."], "work_of_adhesion_J_per_m2": 2.81, "work_to_part_J_per_m2": 2.98, "work_to_part_before_sides_relax_J_per_m2": 3.36, "work_to_part_by_PET_MAD_J_per_m2": 2.48, "given_back_as_sides_relax_J_per_m2": {"film": 0.29, "ceramic": 0.08}, "contact_angle_degrees": 0, "metal_surface_energy_J_per_m2": 1.41, "ceramic_surface_energy_mean_of_both_faces_J_per_m2": 3.13, "first_layer_above_highest_ceramic_atom_angstrom": 2.18, "first_layer_to_nearest_ceramic_atom": {"Au–Mo": {"least_angstrom": 2.65, "mean_angstrom": 2.84, "film_atoms": 11, "film_atoms_near_the_least": 9, "near_means_within_angstrom": 0.35}, "Au–Si": {"least_angstrom": 2.49, "mean_angstrom": 3.14, "film_atoms": 11, "film_atoms_near_the_least": 4, "near_means_within_angstrom": 0.35}, "Cu–Mo": {"least_angstrom": 2.55, "mean_angstrom": 2.68, "film_atoms": 11, "film_atoms_near_the_least": 11, "near_means_within_angstrom": 0.35}, "Cu–Si": {"least_angstrom": 2.34, "mean_angstrom": 2.78, "film_atoms": 11, "film_atoms_near_the_least": 4, "near_means_within_angstrom": 0.35}}, "in_the_top_angstrom_of_a_cell_of_the_bare_face": "1 Si and 2 Mo", "area_angstrom2": 142.5, "film_principal_strains": [0.0254, -0.0209], "angle_as_laid_between_film_shortest_in_plane_bond_and_face_shortest_repeat_degrees": 14.0, "k_mesh": [3, 2, 1], "crystals": ["Mo₃Si is indexed in Pm-3n, with a = 4.874 Å, as DFT relaxed it. It started from the Crystallography Open Database's entry 1539541, which PET-MAD relaxed first.", "CuAu is indexed in P4/mmm, with a = 2.845 Å, c = 3.533 Å, as DFT relaxed it. It started from the Crystallography Open Database's entry 9004223, which PET-MAD relaxed first."], "structure_relaxed_by_PET_MAD": {"cell_angstrom": [[9.748, 0.0, 0.0], [0.0, 14.622, 0.0], [0.0, 0.0, 28.343]], "elements": ["Mo", "Mo", "Mo", "Mo", "Mo", "Mo", "Mo", "Mo", "Mo", "Mo", "Mo", "Mo", "Si", "Si", "Si", "Si", "Si", "Si", "Mo", "Mo", "Mo", "Mo", "Mo", "Mo", "Mo", "Mo", "Mo", "Mo", "Mo", "Mo", "Mo", "Mo", "Mo", "Mo", "Mo", "Mo", "Si", "Si", "Si", "Si", "Si", "Si", "Mo", "Mo", "Mo", "Mo", "Mo", "Mo", "Mo", "Mo", "Mo", "Mo", "Mo", "Mo", "Mo", "Mo", "Mo", "Mo", "Mo", "Mo", "Si", "Si", "Si", "Si", "Si", "Si", "Mo", "Mo", "Mo", "Mo", "Mo", "Mo", "Mo", "Mo", "Mo", "Mo", "Mo", "Mo", "Mo", "Mo", "Mo", "Mo", "Mo", "Mo", "Si", "Si", "Si", "Si", "Si", "Si", "Mo", "Mo", "Mo", "Mo", "Mo", "Mo", "Cu", "Cu", "Cu", "Cu", "Cu", "Cu", "Cu", "Cu", "Cu", "Cu", "Cu", "Au", "Au", "Au", "Au", "Au", "Au", "Au", "Au", "Au", "Au", "Au", "Cu", "Cu", "Cu", "Cu", "Cu", "Cu", "Cu", "Cu", "Cu", "Cu", "Cu", "Au", "Au", "Au", "Au", "Au", "Au", "Au", "Au", "Au", "Au", "Au", "Cu", "Cu", "Cu", "Cu", "Cu", "Cu", "Cu", "Cu", "Cu", "Cu", "Cu", "Au", "Au", "Au", "Au", "Au", "Au", "Au", "Au", "Au", "Au", "Au", "Cu", "Cu", "Cu", "Cu", "Cu", "Cu", "Cu", "Cu", "Cu", "Cu", "Cu", "Au", "Au", "Au", "Au", "Au", "Au", "Au", "Au", "Au", "Au", "Au"], "positions_angstrom": [[1.173, 0.028, 13.79], [1.233, 4.907, 13.844], [1.3, 9.788, 13.817], [6.051, -0.069, 13.757], [6.091, 4.901, 13.778], [6.158, 9.756, 13.756], [3.578, 14.606, 13.759], [3.665, 4.857, 13.772], [3.688, 9.842, 13.759], [8.434, 14.578, 13.807], [8.527, 4.844, 13.838], [8.574, 9.714, 13.783], [2.407, 12.241, 13.839], [2.443, 2.442, 13.814], [2.522, 7.369, 13.827], [7.322, 12.134, 13.846], [7.232, 2.388, 13.838], [7.316, 7.307, 13.803], [9.74, 12.183, 12.771], [9.705, 2.436, 12.803], [9.797, 7.314, 12.8], [4.872, 12.188, 12.823], [4.857, 2.438, 12.845], [4.898, 7.318, 12.845], [2.447, 10.977, 11.426], [2.413, 1.225, 11.423], [2.448, 6.098, 11.438], [7.32, 10.958, 11.418], [7.298, 1.209, 11.426], [7.329, 6.084, 11.43], [2.425, 13.412, 11.413], [2.423, 3.662, 11.434], [2.454, 8.54, 11.426], [7.297, 13.393, 11.426], [7.306, 3.649, 11.44], [7.335, 8.522, 11.421], [9.726, 0.001, 11.451], [9.752, 4.875, 11.465], [9.772, 9.748, 11.449], [4.854, 0.005, 11.433], [4.877, 4.875, 11.432], [4.892, 9.746, 11.432], [0.0, 12.184, 10.314], [-0.008, 2.438, 10.328], [0.012, 7.308, 10.327], [4.874, 12.185, 10.328], [4.866, 2.437, 10.337], [4.885, 7.31, 10.337], [1.218, 0.0, 9.016], [1.218, 4.874, 9.016], [1.218, 9.748, 9.016], [6.093, 0.0, 9.016], [6.093, 4.874, 9.016], [6.093, 9.748, 9.016], [3.656, 0.0, 9.016], [3.656, 4.874, 9.016], [3.656, 9.748, 9.016], [8.53, 0.0, 9.016], [8.53, 4.874, 9.016], [8.53, 9.748, 9.016], [2.437, 12.185, 9.016], [2.437, 2.437, 9.016], [2.437, 7.311, 9.016], [7.311, 12.185, 9.016], [7.311, 2.437, 9.016], [7.311, 7.311, 9.016], [9.748, 12.185, 7.788], [9.748, 2.437, 7.788], [9.748, 7.311, 7.788], [4.874, 12.185, 7.788], [4.874, 2.437, 7.788], [4.874, 7.311, 7.788], [2.437, 10.961, 6.641], [2.437, 1.213, 6.641], [2.437, 6.087, 6.641], [7.311, 10.961, 6.641], [7.311, 1.213, 6.641], [7.311, 6.087, 6.641], [2.437, 13.409, 6.641], [2.437, 3.661, 6.641], [2.437, 8.535, 6.641], [7.311, 13.409, 6.641], [7.311, 3.661, 6.641], [7.311, 8.535, 6.641], [9.748, 14.622, 6.46], [9.748, 4.874, 6.46], [9.748, 9.748, 6.46], [4.874, 14.622, 6.46], [4.874, 4.874, 6.46], [4.874, 9.748, 6.46], [0.002, 12.185, 5.5], [0.002, 2.436, 5.5], [0.002, 7.31, 5.5], [4.876, 12.185, 5.5], [4.876, 2.436, 5.5], [4.876, 7.31, 5.5], [9.095, 7.174, 15.357], [4.536, 6.232, 15.895], [9.786, 19.526, 16.246], [7.689, 10.583, 16.047], [3.482, 8.749, 16.088], [7.346, 13.145, 16.052], [12.24, 11.175, 15.997], [6.504, 15.546, 16.122], [11.888, 13.922, 16.106], [5.279, 18.23, 15.932], [10.417, 17.197, 15.365], [10.064, 9.372, 16.31], [6.259, 8.239, 16.119], [11.546, 6.835, 16.183], [9.819, 12.197, 15.671], [5.078, 10.832, 16.142], [9.381, 14.99, 16.265], [4.723, 13.543, 16.108], [7.983, 17.588, 16.187], [3.664, 16.176, 16.088], [7.121, 20.226, 16.273], [12.376, 18.766, 16.275], [10.816, 8.083, 18.442], [6.348, 6.836, 18.429], [11.685, 20.071, 18.449], [9.843, 10.869, 18.378], [5.453, 9.434, 18.382], [9.064, 13.376, 18.322], [4.557, 12.113, 18.399], [8.181, 16.075, 18.395], [3.757, 14.728, 18.356], [7.315, 18.742, 18.464], [12.662, 17.391, 18.453], [8.105, 8.812, 18.341], [3.711, 7.414, 18.338], [8.999, 6.164, 18.379], [7.172, 11.471, 18.368], [12.512, 10.066, 18.361], [6.388, 14.105, 18.398], [11.681, 12.7, 18.335], [5.511, 16.773, 18.29], [10.909, 15.399, 18.43], [4.633, 19.417, 18.308], [9.974, 18.024, 18.342], [8.131, 7.294, 20.627], [3.7, 5.965, 20.627], [9.017, 19.258, 20.627], [7.245, 9.953, 20.627], [12.562, 8.623, 20.627], [6.359, 12.611, 20.627], [11.676, 11.282, 20.627], [5.472, 15.27, 20.627], [10.79, 13.941, 20.627], [4.586, 17.928, 20.627], [9.904, 16.599, 20.627], [9.904, 9.288, 20.627], [5.472, 7.959, 20.627], [10.79, 6.63, 20.627], [9.017, 11.947, 20.627], [4.586, 10.617, 20.627], [8.131, 14.605, 20.627], [3.7, 13.276, 20.627], [7.245, 17.264, 20.627], [12.562, 15.935, 20.627], [6.359, 19.922, 20.627], [11.676, 18.593, 20.627], [9.874, 7.817, 22.843], [5.443, 6.488, 22.843], [10.761, 19.781, 22.843], [8.988, 10.476, 22.843], [4.557, 9.146, 22.843], [8.102, 13.134, 22.843], [3.671, 11.805, 22.843], [7.216, 15.793, 22.843], [12.533, 14.464, 22.843], [6.33, 18.452, 22.843], [11.647, 17.122, 22.843], [7.216, 8.482, 22.843], [12.533, 7.152, 22.843], [8.102, 5.823, 22.843], [6.33, 11.14, 22.843], [11.647, 9.811, 22.843], [5.443, 13.799, 22.843], [10.761, 12.47, 22.843], [4.557, 16.458, 22.843], [9.874, 15.128, 22.843], [3.671, 19.116, 22.843], [8.988, 17.787, 22.843]]}, "structure_relaxed_by_DFT": {"cell_angstrom": [[9.748, 0.0, 0.0], [0.0, 14.622, 0.0], [0.0, 0.0, 28.343]], "elements": ["Mo", "Mo", "Mo", "Mo", "Mo", "Mo", "Mo", "Mo", "Mo", "Mo", "Mo", "Mo", "Si", "Si", "Si", "Si", "Si", "Si", "Mo", "Mo", "Mo", "Mo", "Mo", "Mo", "Mo", "Mo", "Mo", "Mo", "Mo", "Mo", "Mo", "Mo", "Mo", "Mo", "Mo", "Mo", "Si", "Si", "Si", "Si", "Si", "Si", "Mo", "Mo", "Mo", "Mo", "Mo", "Mo", "Mo", "Mo", "Mo", "Mo", "Mo", "Mo", "Mo", "Mo", "Mo", "Mo", "Mo", "Mo", "Si", "Si", "Si", "Si", "Si", "Si", "Mo", "Mo", "Mo", "Mo", "Mo", "Mo", "Mo", "Mo", "Mo", "Mo", "Mo", "Mo", "Mo", "Mo", "Mo", "Mo", "Mo", "Mo", "Si", "Si", "Si", "Si", "Si", "Si", "Mo", "Mo", "Mo", "Mo", "Mo", "Mo", "Cu", "Cu", "Cu", "Cu", "Cu", "Cu", "Cu", "Cu", "Cu", "Cu", "Cu", "Au", "Au", "Au", "Au", "Au", "Au", "Au", "Au", "Au", "Au", "Au", "Cu", "Cu", "Cu", "Cu", "Cu", "Cu", "Cu", "Cu", "Cu", "Cu", "Cu", "Au", "Au", "Au", "Au", "Au", "Au", "Au", "Au", "Au", "Au", "Au", "Cu", "Cu", "Cu", "Cu", "Cu", "Cu", "Cu", "Cu", "Cu", "Cu", "Cu", "Au", "Au", "Au", "Au", "Au", "Au", "Au", "Au", "Au", "Au", "Au", "Cu", "Cu", "Cu", "Cu", "Cu", "Cu", "Cu", "Cu", "Cu", "Cu", "Cu", "Au", "Au", "Au", "Au", "Au", "Au", "Au", "Au", "Au", "Au", "Au"], "positions_angstrom": [[1.164, 0.013, 13.767], [1.238, 4.89, 13.826], [1.304, 9.781, 13.798], [6.044, -0.072, 13.712], [6.087, 4.922, 13.756], [6.143, 9.763, 13.746], [3.587, 14.602, 13.754], [3.673, 4.834, 13.74], [3.69, 9.839, 13.716], [8.421, 14.579, 13.795], [8.524, 4.865, 13.813], [8.577, 9.735, 13.764], [2.41, 12.233, 13.8], [2.43, 2.426, 13.752], [2.535, 7.354, 13.796], [7.314, 12.138, 13.799], [7.215, 2.398, 13.817], [7.326, 7.325, 13.753], [9.738, 12.186, 12.772], [9.696, 2.435, 12.835], [9.805, 7.314, 12.824], [4.865, 12.189, 12.812], [4.844, 2.432, 12.835], [4.909, 7.318, 12.835], [2.444, 10.98, 11.408], [2.406, 1.228, 11.409], [2.448, 6.1, 11.43], [7.318, 10.964, 11.411], [7.292, 1.218, 11.418], [7.33, 6.089, 11.417], [2.421, 13.408, 11.411], [2.421, 3.66, 11.415], [2.454, 8.534, 11.417], [7.294, 13.393, 11.407], [7.303, 3.649, 11.435], [7.338, 8.522, 11.407], [9.719, 0.003, 11.439], [9.752, 4.873, 11.455], [9.772, 9.748, 11.437], [4.845, 0.003, 11.407], [4.878, 4.875, 11.407], [4.896, 9.748, 11.407], [-0.003, 12.186, 10.318], [-0.012, 2.443, 10.347], [0.012, 7.307, 10.342], [4.871, 12.186, 10.331], [4.864, 2.438, 10.341], [4.885, 7.311, 10.341], [1.218, 0.0, 9.016], [1.218, 4.874, 9.016], [1.218, 9.748, 9.016], [6.093, 0.0, 9.016], [6.093, 4.874, 9.016], [6.093, 9.748, 9.016], [3.656, 0.0, 9.016], [3.656, 4.874, 9.016], [3.656, 9.748, 9.016], [8.53, 0.0, 9.016], [8.53, 4.874, 9.016], [8.53, 9.748, 9.016], [2.437, 12.185, 9.016], [2.437, 2.437, 9.016], [2.437, 7.311, 9.016], [7.311, 12.185, 9.016], [7.311, 2.437, 9.016], [7.311, 7.311, 9.016], [9.748, 12.185, 7.788], [9.748, 2.437, 7.788], [9.748, 7.311, 7.788], [4.874, 12.185, 7.788], [4.874, 2.437, 7.788], [4.874, 7.311, 7.788], [2.437, 10.961, 6.641], [2.437, 1.213, 6.641], [2.437, 6.087, 6.641], [7.311, 10.961, 6.641], [7.311, 1.213, 6.641], [7.311, 6.087, 6.641], [2.437, 13.409, 6.641], [2.437, 3.661, 6.641], [2.437, 8.535, 6.641], [7.311, 13.409, 6.641], [7.311, 3.661, 6.641], [7.311, 8.535, 6.641], [9.748, 14.622, 6.46], [9.748, 4.874, 6.46], [9.748, 9.748, 6.46], [4.874, 14.622, 6.46], [4.874, 4.874, 6.46], [4.874, 9.748, 6.46], [0.002, 12.185, 5.5], [0.002, 2.436, 5.5], [0.002, 7.31, 5.5], [4.876, 12.185, 5.5], [4.876, 2.436, 5.5], [4.876, 7.31, 5.5], [8.928, 7.201, 15.46], [4.52, 6.273, 15.819], [9.795, 19.532, 16.175], [7.622, 10.585, 15.972], [3.54, 8.714, 16.019], [7.33, 13.157, 15.982], [12.196, 11.16, 15.93], [6.486, 15.595, 16.048], [11.9, 13.815, 16.003], [5.281, 18.064, 15.794], [10.626, 17.138, 15.497], [10.037, 9.392, 16.268], [6.35, 8.214, 16.078], [11.455, 6.915, 16.1], [9.776, 12.177, 15.739], [5.029, 10.839, 16.112], [9.398, 14.957, 16.233], [4.746, 13.61, 16.103], [8.114, 17.537, 16.091], [3.406, 16.189, 16.102], [7.057, 20.109, 16.267], [12.445, 18.908, 16.256], [10.87, 8.109, 18.386], [6.413, 6.857, 18.383], [11.72, 20.136, 18.397], [9.914, 10.888, 18.335], [5.514, 9.448, 18.32], [9.11, 13.385, 18.288], [4.621, 12.142, 18.346], [8.231, 16.105, 18.336], [3.806, 14.752, 18.328], [7.405, 18.703, 18.411], [12.709, 17.44, 18.406], [8.145, 8.836, 18.279], [3.759, 7.428, 18.254], [9.026, 6.18, 18.292], [7.215, 11.493, 18.296], [12.579, 10.086, 18.279], [6.441, 14.134, 18.324], [11.735, 12.721, 18.285], [5.539, 16.788, 18.193], [10.955, 15.42, 18.349], [4.714, 19.437, 18.204], [10.037, 18.046, 18.268], [8.118, 7.284, 20.531], [3.687, 5.955, 20.531], [9.004, 19.248, 20.531], [7.232, 9.942, 20.531], [12.549, 8.613, 20.531], [6.346, 12.601, 20.531], [11.663, 11.272, 20.531], [5.459, 15.26, 20.531], [10.776, 13.93, 20.531], [4.573, 17.918, 20.531], [9.89, 16.589, 20.531], [9.89, 9.278, 20.532], [5.459, 7.949, 20.532], [10.776, 6.619, 20.532], [9.004, 11.936, 20.532], [4.573, 10.607, 20.532], [8.118, 14.595, 20.532], [3.687, 13.266, 20.532], [7.232, 17.254, 20.532], [12.549, 15.924, 20.532], [6.346, 19.912, 20.532], [11.663, 18.583, 20.532], [9.861, 7.807, 22.747], [5.43, 6.478, 22.747], [10.747, 19.771, 22.747], [8.975, 10.466, 22.747], [4.544, 9.136, 22.747], [8.089, 13.124, 22.747], [3.658, 11.795, 22.747], [7.203, 15.783, 22.747], [12.52, 14.453, 22.747], [6.316, 18.441, 22.747], [11.634, 17.112, 22.747], [7.203, 8.472, 22.748], [12.52, 7.142, 22.748], [8.089, 5.813, 22.748], [6.316, 11.13, 22.748], [11.634, 9.801, 22.748], [5.43, 13.789, 22.748], [10.747, 12.46, 22.748], [4.544, 16.447, 22.748], [9.861, 15.118, 22.748], [3.658, 19.106, 22.748], [8.975, 17.777, 22.748]]}, "work_of_adhesion_is_capped": "The calculated work to part is larger than the metal's own work of cohesion, so the work of adhesion is the latter. The work to part is the interface's, and a margin of under about 0.1 J/m² doesn't settle which would break first.", "run_times": ["search of a film's placings with PET-MAD (184 atoms): 103 s on 16 vCPUs (Intel Xeon).", "r²SCAN+rVV10 relaxation of a slab, 5 runs (88 to 184 atoms): 102 to 2,565 s each on 16 vCPUs (AMD EPYC, Intel Xeon)."]}